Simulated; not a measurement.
{"formula": "Cu2GaAlTe4", "space_group": "I-42m", "property": "orbital make-up of the electronic states", "method": {"name": "r²SCAN+rVV10, with Löwdin's projections of the states", "program": "our DFT code", "known_error": "In our tests on 61 crystals, our DFT code and VASP agreed within 0.05 eV on a centre and 1 point on a share nine times in ten, but another choice of orbitals often changes a share by 10 to 60% of itself, and typically moves a centre by 0.1 eV, or by 0.3 for an early metal's d and 0.7 for a metal's p."}, "notes": ["Our DFT code projects the states on free atoms' orbitals, made orthogonal by Löwdin's method, and our own script averages over energy, so counts and shares are approximate.", "A shell's centre is the mean energy of the middle 80% of its filled states, over all its element's atoms, and its marks are the means around their 10% and 90% points. Its count includes its share of the bonds, so a formally empty shell has one too.", "The shares of the highest filled and the lowest empty state are means over any states that are degenerate with them. Those within 0.3 eV can differ, since a flatter band nearby can outweigh that state.", "The rest of the states lies in shells that aren't named, such as most elements' outer s, or in no orbital, as between the atoms. Most metals' empty p shells aren't projected on, so their neighbours' counts and shares take in part of that weight.", "These states are calculated without spin–orbit coupling, which would split Te 5p.", "The remaining notes are on the crystal's structure and ground state.", "r²SCAN+rVV10 puts Cu's and Ag's filled d levels too high, so such a compound's gap is typically 0.6 to 1.1 eV too narrow, and can close.", "With spin–orbit coupling a gap in r²SCAN+rVV10 is usually too narrow, so it needn't be nearer the real one than the gap without."], "values": {"filled_shells": {"Cu 3d": {"electrons_per_atom": 9.8, "centre_eV": -2.36, "lower_mark_eV": -3.6, "upper_mark_eV": -1.2}, "Ga 4s": {"electrons_per_atom": 1.2, "centre_eV": -7.52, "lower_mark_eV": -12.5, "upper_mark_eV": -3.9}, "Ga 4p": {"electrons_per_atom": 1.9, "centre_eV": null, "lower_mark_eV": null, "upper_mark_eV": -1.8}, "Al 3p": {"electrons_per_atom": 1.8, "centre_eV": null, "lower_mark_eV": null, "upper_mark_eV": -1.8}, "Te 5s": {"electrons_per_atom": 1.7, "centre_eV": -11.96, "lower_mark_eV": -12.7, "upper_mark_eV": -8.2}, "Te 5p": {"electrons_per_atom": 4.5, "centre_eV": -3.47, "lower_mark_eV": -5.9, "upper_mark_eV": -1.0}}, "shares_within_0.3_eV_of_the_valence_band_top_percent": {"Te 5p": 63, "Cu 3d": 31, "Ga 4p": 1, "Al 3p": 1, "Te 5s": 1, "the rest": 3}, "shares_within_0.3_eV_of_the_conduction_band_bottom_percent": {"Te 5p": 29, "Ga 4s": 27, "Te 5s": 12, "Al 3p": 11, "Cu 3d": 4, "Ga 4p": 2, "the rest": 14}, "shares_of_the_highest_filled_state_percent": {"Te 5p": 67, "Cu 3d": 30, "the rest": 2}, "shares_of_the_lowest_empty_state_percent": {"Ga 4s": 28, "Te 5p": 25, "Te 5s": 13, "Al 3p": 12, "Cu 3d": 4, "Ga 4p": 2, "the rest": 15}}, "structure": {"cell": {"a": 5.981, "c": 12.055}, "sites": [["Cu", "4d", 0, 0.5, 0.25], ["Ga", "2a", 0, 0, 0], ["Al", "2b", 0, 0, 0.5], ["Te", "8i", 0.2496, 0.2496, 0.3683]], "relaxed_in": "r²SCAN+rVV10", "starting_structure": "a calculated one from the Alexandria database"}, "ground_state": {"method": "r²SCAN+rVV10", "program": "our DFT code", "energy_above_hull_meV_per_atom": 9, "magnetic_order": "none"}, "notes_on_the_results": {"notes": ["Part of Ga 4p lies far down, among the s bands, which pull its lower mark down to −12.0 eV, and can pull its centre too, which comes out at −5.30 eV, so neither is given as a value.", "Part of Al 3p lies far down, among the s bands, which pull its lower mark down to −12.1 eV, and can pull its centre too, which comes out at −5.47 eV, so neither is given as a value.", "Energies are from the valence-band top, and states are counted down to −12 eV, or −17 for Ga 4s, Ga 4p, Al 3p, Te 5s and Te 5p. A shell may have gaps between its marks, so its centre is a mean and needn't be a level. Weight in a distant band can pull a mark far out, and the centre too."]}, "run_times": {"this_property": ["Our DFT code, r²SCAN+rVV10 single point with density of states (8 atoms, 6×6×6 k-mesh, 11×11×11 k-mesh for the density of states): 22 s on 16 vCPUs (AMD EPYC)."]}}